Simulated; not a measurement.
{"formula": "MoBr2Cl", "space_group": "Pmmn", "property": "orbital make-up of the electronic states", "method": {"name": "r²SCAN+U+rVV10 (U = 2.7 eV on Mo), with Löwdin's projections of the states", "program": "our DFT code", "known_error": "In our tests on eleven compounds of Cr to Ni, VASP's U, which acts on other orbitals than our DFT code's, gave the d states 1 to 9 points more of the valence edge, in one made the lowest empty state another band's, and moved the d states' centre up by up to 0.4 eV and the anion's p down by up to 0.6 in the five where those were compared, while another choice of orbitals often changes a share by 10 to 60% of itself."}, "notes": ["Our DFT code projects the states on free atoms' orbitals, made orthogonal by Löwdin's method, and our own script averages over energy, so counts and shares are approximate.", "A shell's centre is the mean energy of the middle 80% of its filled states, over all its element's atoms, and its marks are the means around their 10% and 90% points. Its count includes its share of the bonds, so a formally empty shell has one too.", "Energies are from the valence-band top, and states are counted down to −17 eV. A shell may have gaps between its marks, so its centre is a mean and needn't be a level. Weight in a distant band can pull a mark far out, and the centre too.", "The U lowers the filled states of the shell that it acts on and raises the empty ones, so these figures depend on its size.", "The shares of the highest filled and the lowest empty state are means over any states that are degenerate with them. Those within 0.3 eV can differ, since a flatter band nearby can outweigh that state.", "The rest of the states lies in shells that aren't named, such as most elements' outer s, or in no orbital, as between the atoms. Most metals' empty p shells aren't projected on, so their neighbours' counts and shares take in part of that weight.", "These states are calculated without spin–orbit coupling, which would split Br 4p.", "The remaining notes are on the crystal's structure and ground state.", "r²SCAN+U+rVV10 can choose the wrong magnetic order, or give one to a crystal that really has none."], "caution": "The crystal's structure or ground state is in some doubt; see the notes after the results.", "values": {"filled_shells": {"Mo 4d": {"electrons_per_atom": 4.6, "centre_eV": -2.55, "lower_mark_eV": null, "upper_mark_eV": -0.3}, "Br 4p": {"electrons_per_atom": 5.3, "centre_eV": -1.9, "lower_mark_eV": -3.7, "upper_mark_eV": -0.4}, "Cl 3p": {"electrons_per_atom": 5.4, "centre_eV": -2.6, "lower_mark_eV": -4.1, "upper_mark_eV": -0.8}}, "shares_within_0.3_eV_of_the_valence_band_top_percent": {"Br 4p": 55, "Mo 4d": 34, "Cl 3p": 10, "the rest": 1}, "shares_within_0.3_eV_of_the_conduction_band_bottom_percent": {"Mo 4d": 64, "Br 4p": 23, "Cl 3p": 7, "the rest": 5}, "shares_of_the_highest_filled_state_percent": {"Br 4p": 71, "Mo 4d": 23, "Cl 3p": 5, "the rest": 1}, "shares_of_the_lowest_empty_state_percent": {"Mo 4d": 65, "Br 4p": 26, "Cl 3p": 5, "the rest": 4}}, "structure": {"origin_choice": 2, "cell": {"a": 6.347, "b": 11.121, "c": 6.475}, "sites": [["Mo", "4f", -0.0023, 0.25, 0.2422], ["Br", "2a", 0.25, 0.25, 0.9219], ["Br", "2b", 0.25, 0.75, 0.4345], ["Br", "4e", 0.25, 0.0879, 0.398], ["Cl", "4e", 0.25, 0.6, 0.9039]], "relaxed_in": "r²SCAN+U+rVV10 (U = 2.7 eV on Mo)", "starting_structure": "a calculated one, made by putting other elements into a structure from the Materials Project or the Crystallography Open Database and relaxing it with the learned potential PET-OMat"}, "ground_state": {"method": "r²SCAN+U+rVV10", "program": "our DFT code", "energy_above_hull_meV_per_atom": 38, "magnetic_order": "antiferromagnetic"}, "notes_on_the_results": {"notes": ["Part of Mo 4d lies far down, among the s bands, which pull its lower mark down to −5.9 eV, so that isn't given as a value.", "The remaining notes are on the crystal's structure and ground state.", "The crystal's relaxation moved far from the starting structure.", "A U works against bonds between atoms of Mo or W, and favours moments in their place. In this crystal, atoms of Mo or W have moments, and their polyhedra share edges or faces. Not all such neighbours really bond. But if these do, their moments, their couplings and the gap may be false, and a form with shorter bonds may be more stable.", "The gap in r²SCAN+U+rVV10 may be too narrow, but a U on Mo or W can also open a gap in a crystal that is really a metal."]}, "run_times": {"this_property": ["Our DFT code, r²SCAN+U+rVV10 single point with density of states (16 atoms, 48 k-points, 405-point k-mesh for the density of states, spin-polarised): 1.7 min on 16 vCPUs (Intel Xeon)."]}}